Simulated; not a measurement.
{"formula": "MgSeO3", "space_group": "Pnma", "property": "band gap", "method": {"name": "HSE06, without phonons or spin–orbit coupling, but for the values that name the coupling", "program": "dft"}, "notes": ["HSE06's band edges were sought on its k-mesh, at points where the ground state's bands lie at or near their edges, and where its own levels pointed to a narrower gap. So a place that symmetry doesn't fix is usually taken from those bands, and is only rough.", "Coordinates of k are in the reciprocal axes of the conventional cell.", "The remaining notes are on the crystal's structure and ground state.", "A real form can lie above another if it is made at high pressure or temperature. DFT can also misrank two forms, as r²SCAN puts rutile above anatase, and hcp Co above bcc."], "caution": "The crystal's structure or ground state is in some doubt; see the notes after the results.", "structure": {"cell": {"a": 5.933, "b": 7.664, "c": 5.004}, "sites": [["Mg", "4a", 0, 0, 0], ["Se", "4c", 0.0225, 0.25, 0.4819], ["O", "4c", 0.0691, 0.25, 0.8208], ["O", "8d", 0.1825, 0.0787, 0.3619]], "relaxed_in": "r²SCAN", "starting_structure": "a calculated one from the Materials Project"}, "values": {"band_gap_eV": 5.61, "gap_type": "indirect", "valence_top_at": "zone-boundary point k = (0, 0.5, 0)", "conduction_bottom_at": "zone-boundary point k = (0, 0.5, 0.5)", "least_direct_gap_eV": 5.93, "least_direct_gap_at": "near k = (0, 0.42, 0.23)", "band_gap_with_spin_orbit_eV": 5.6}, "ground_state": {"method": "r²SCAN", "program": "dft", "energy_above_hull_meV_per_atom": 37, "band_gap_eV": 4.66, "magnetic_order": "none"}, "notes_on_the_results": {"notes": ["The gap with spin–orbit coupling is HSE06's, less the 0.01 eV that the coupling takes from the gap in r²SCAN on this structure.", "The remaining notes are on the crystal's structure and ground state.", "The crystal lies 37 meV per atom above another structure of this formula, one built by analogy with a form of NiSeO₃, in space group C2/c."], "on_the_method": {"known_error": "In our tests on crystals other than halides to which it gave 4 to 6 eV, HSE06 missed 14 measured band gaps by 0.4 eV on average, nearly always too narrow, and 28 edges of absorption by as much, either way."}}, "run_times": {"this_property": ["HSE06 single point with band energies (20 atoms, 24 k-points, bands at 2 k-points): 30 s on 16 vCPUs (AMD EPYC).", "r²SCAN+SOC single point with band energies (20 atoms, 54 k-points, with a search for the band edges): 2.8 min on 16 vCPUs (AMD EPYC).", "Together these used 53 vCPU-minutes.", "Of these, the runs added for a study of the band edges with spin–orbit coupling used 45 vCPU-minutes."]}}